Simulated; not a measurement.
{"material": "amorphous Ta₆₁W₃₉ oxide", "family": "optical oxide films and glasses", "design": {"base": "Ta", "second": "W", "second_percent": 39, "third": null, "third_percent": 0, "fourth": null, "fourth_percent": 0}, "nominal_atomic_percent": {"O": 72.94, "Ta": 16.51, "W": 10.55}, "method": "One cell of this glass, which learned potentials quenched from the melt and DFT then relaxed. One cell's values scatter about the glass's. Springs kept the hot anions from pairing. So fast a quench leaves more disorder than a real glass has, and the composition may really crystallise or unmix. VASP then calculated the cells in r²SCAN+rVV10 at one k-point, without spin. A cell counts as relaxed if no force is over 0.15 eV/Å. A learned potential proposes how the ions follow a strain or a field, and directions in which it slides are pinned. That can leave one cell's modulus a fifth too high. The moduli are Voigt's averages, an upper bound. Neighbours are counted within 1.32 times the cation's usual distance to its three nearest anions, and their means are over the cations. The mean bond length averages each kind of bond's median. The formation energy is from the elements' crystals and molecules, whose runs had their own cutoff and k-meshes, with no correction. The electrons' responses are plain r²SCAN's. The spectrum is of independent electrons on a finer mesh, with the empty bands raised by HSE06's shift. Tauc's line is fitted where α is 30,000 to 200,000 per cm, and no gap is given where it ends well below the cells' lowest transitions. The index is at 633 nm, from ε∞ in a finite field, with that spectrum's dispersion.", "check_against_measurements": {"summary": "Against measurements on dense films and bulk glasses of oxides and oxynitrides, this method's mean error, and its root-mean-square error in a change, were: density 1% low and 5% (45 cases); Young's modulus 18% low and 21% (29 cases); index 1% high and 3% (34 cases); dielectric constant κ 3% low and 37% (76 cases); Tauc gap 13% low and 23% (31 cases, and 1 with no value). Over amorphous materials of all sorts, they were 1% high and 2% for 50 bond lengths, and 1% high and 13% for 53 coordination numbers. No formation energy or thermal conductivity was compared.", "properties": {"density": {"bar": "met", "least_change_taken_as_resolved": "12%"}, "Young's modulus": {"bar": "missed, with an error in a change of 21% (23% among films), against a bar of 11% and 64% for predicting no change", "least_change_taken_as_resolved": "26%"}, "refractive index": {"bar": "missed, with an error in a change of 4.1% among films, against a bar of 3.5% and 19% for predicting no change", "least_change_taken_as_resolved": "7%"}, "dielectric constant κ": {"bar": "missed, with an error in a change of 37% (45% among films), against a bar of 15% and 90% for predicting no change", "least_change_taken_as_resolved": "57%"}, "Tauc gap": {"bar": "missed, with an error in a change of 23%, against a bar of 9% and 39% for predicting no change", "least_change_taken_as_resolved": "26%"}, "mean bond length": {"bar": "missed, with an error in a change of 2.7% among films, against a bar of 2% and 22% for predicting no change", "least_change_taken_as_resolved": "4%"}, "mean coordination number": {"bar": "missed, with an error in a change of 13% (15% among films), against a bar of 10% and 69% for predicting no change", "least_change_taken_as_resolved": "17%"}}}, "atoms_in_the_cell": {"O": 70, "Ta": 16, "W": 10}, "density_g_per_cm3": 6.674, "youngs_modulus_gpa": 60.203, "mean_coordination": 5.308, "mean_bond_length_angstrom": 1.914, "formation_energy_ev_per_atom": -2.698, "static_dielectric_constant": 16.153, "refractive_index": 2.023, "tauc_gap_ev": 4.283, "bulk_modulus_gpa": 44.436, "shear_modulus_gpa": 23.624, "electronic_dielectric_constant": 3.901, "hse06_gap_between_levels_at_gamma_ev": 4.038, "failures": [], "structure_from_the_learned_potential": {"cubic_cell_side_angstrom": 11.413, "positions_angstrom": {"O": [[8.817, 11.246, 5.831], [7.735, 8.827, 4.535], [1.533, 0.048, 0.695], [9.599, 8.654, 6.592], [7.793, 6.187, 3.533], [5.174, 5.377, 1.353], [6.711, 0.969, 1.429], [10.847, 1.556, 1.755], [9.3, 3.44, 5.819], [7.18, 3.372, 4.052], [7.146, 5.018, 5.987], [0.68, 7.794, 5.488], [4.322, 11.08, 0.959], [11.287, 7.87, 8.562], [11.339, 10.458, 9.939], [7.888, 9.767, 8.331], [4.018, 7.426, 6.872], [7.217, 2.463, 9.822], [7.144, 5.185, 10.857], [0.147, 4.049, 1.43], [2.708, 3.843, 5.786], [3.204, 2.21, 10.373], [0.466, 5.6, 7.146], [2.014, 0.901, 8.166], [8.69, 6.078, 8.226], [10.547, 1.684, 4.436], [6.957, 7.772, 6.79], [4.227, 6.281, 10.453], [9.393, 1.807, 8.212], [0.875, 8.159, 11.251], [5.649, 5.832, 8.326], [8.855, 8.354, 2.194], [9.724, 6.151, 5.527], [0.029, 2.667, 6.927], [5.301, 7.135, 3.338], [9.677, 4.066, 3.18], [2.549, 7.636, 9.265], [6.096, 10.14, 6.084], [2.678, 5.927, 1.333], [11.133, 0.27, 6.745], [1.202, 10.222, 4.887], [9.095, 8.608, 10.798], [4.771, 9.241, 8.398], [6.275, 7.744, 9.911], [9.296, 0.895, 10.939], [1.891, 3.734, 8.36], [6.139, 9.813, 2.579], [0.341, 1.916, 10.374], [10.223, 6.457, 0.631], [9.683, 3.867, 10.421], [7.558, 1.819, 6.423], [3.482, 8.355, 0.484], [3.449, 10.866, 6.609], [1.088, 5.486, 10.548], [2.324, 9.631, 2.363], [3.518, 8.989, 4.737], [2.531, 6.83, 3.753], [6.93, 10.375, 10.913], [0.213, 8.174, 2.675], [4.256, 1.273, 3.153], [2.154, 1.377, 5.321], [1.447, 9.755, 7.718], [1.73, 2.705, 3.105], [10.548, 10.24, 1.049], [6.728, 7.51, 1.053], [0.342, 4.133, 4.756], [6.565, 0.553, 4.072], [2.493, 10.044, 10.259], [4.012, 4.241, 3.606], [4.846, 2.371, 5.563]], "Ta": [[11.125, 0.435, 0.29], [1.756, 8.608, 3.974], [11.212, 2.896, 3.118], [8.717, 4.791, 4.64], [4.409, 7.459, 8.683], [1.534, 11.348, 6.362], [7.995, 9.647, 6.244], [3.223, 2.532, 4.231], [3.917, 5.925, 2.863], [2.375, 6.864, 11.164], [9.774, 1.548, 6.221], [10.831, 7.239, 6.669], [7.129, 7.847, 3.034], [10.952, 4.919, 11.398], [10.419, 8.346, 1.265], [4.434, 9.364, 6.372]], "W": [[2.859, 10.113, 0.663], [5.954, 6.258, 11.412], [1.855, 2.221, 9.329], [0.963, 9.162, 9.311], [5.631, 0.104, 2.392], [6.514, 2.07, 5.045], [8.897, 2.272, 9.848], [1.032, 4.047, 6.42], [7.593, 9.112, 9.995], [7.162, 6.126, 7.384]]}}, "structure_relaxed_by_dft": {"cubic_cell_side_angstrom": 11.335, "positions_angstrom": {"O": [[8.79, 11.181, 5.743], [7.642, 8.772, 4.519], [1.561, 0.064, 0.646], [9.496, 8.589, 6.566], [7.752, 6.148, 3.473], [5.134, 5.312, 1.329], [6.715, 1.03, 1.383], [10.792, 1.542, 1.749], [9.217, 3.42, 5.8], [7.096, 3.333, 4.061], [7.073, 5.039, 5.926], [0.666, 7.762, 5.479], [4.339, 11.014, 0.92], [11.152, 7.819, 8.553], [11.27, 10.438, 9.861], [7.816, 9.774, 8.277], [3.946, 7.364, 6.798], [7.073, 2.356, 9.72], [7.11, 5.08, 10.775], [0.153, 4.044, 1.438], [2.733, 3.872, 5.718], [3.226, 2.233, 10.339], [0.482, 5.584, 7.145], [2.002, 0.876, 8.169], [8.625, 6.096, 8.164], [10.521, 1.672, 4.432], [6.812, 7.778, 6.77], [4.159, 6.186, 10.361], [9.349, 1.791, 8.191], [0.866, 8.121, 11.189], [5.56, 5.735, 8.261], [8.814, 8.316, 2.176], [9.666, 6.101, 5.48], [0.051, 2.66, 6.876], [5.264, 7.108, 3.286], [9.578, 3.994, 3.138], [2.476, 7.568, 9.184], [6.048, 10.183, 6.064], [2.63, 5.881, 1.356], [11.041, 0.245, 6.776], [1.196, 10.187, 4.834], [9.028, 8.567, 10.716], [4.705, 9.175, 8.361], [6.235, 7.639, 9.788], [9.203, 0.848, 10.888], [1.948, 3.736, 8.289], [6.171, 9.743, 2.493], [0.34, 1.993, 10.341], [10.142, 6.405, 0.605], [9.522, 3.827, 10.363], [7.506, 1.785, 6.433], [3.496, 8.279, 0.432], [3.432, 10.826, 6.553], [1.07, 5.42, 10.452], [2.347, 9.546, 2.336], [3.513, 8.953, 4.698], [2.525, 6.752, 3.791], [6.813, 10.284, 10.863], [0.239, 8.08, 2.67], [4.281, 1.246, 3.145], [2.111, 1.419, 5.323], [1.441, 9.653, 7.63], [1.763, 2.701, 3.07], [10.526, 10.163, 1.048], [6.693, 7.446, 0.998], [0.34, 4.137, 4.721], [6.613, 0.512, 4.004], [2.49, 9.959, 10.153], [4.085, 4.185, 3.605], [4.8, 2.259, 5.587]], "Ta": [[11.057, 0.445, 0.266], [1.74, 8.547, 3.973], [11.163, 2.883, 3.103], [8.633, 4.759, 4.585], [4.339, 7.38, 8.603], [1.514, 11.29, 6.343], [7.926, 9.619, 6.207], [3.239, 2.517, 4.223], [3.899, 5.872, 2.867], [2.349, 6.779, 11.085], [9.716, 1.547, 6.199], [10.733, 7.183, 6.656], [7.091, 7.83, 2.976], [10.849, 4.85, 11.305], [10.388, 8.277, 1.243], [4.42, 9.326, 6.343]], "W": [[2.865, 10.037, 0.647], [5.917, 6.174, 11.302], [1.875, 2.24, 9.291], [0.953, 9.106, 9.246], [5.645, 0.121, 2.332], [6.471, 1.99, 5.038], [8.764, 2.226, 9.804], [1.057, 4.047, 6.381], [7.515, 9.055, 9.919], [7.075, 6.119, 7.342]]}}, "run_times": ["melt and quench on the learned potential PET-MAD-S 1.6 (with VASP's single points, to correct its pressure), 6 runs (96 to 100 atoms): 5,541 to 8,319 s each on 4 vCPUs (AMD EPYC, Intel Xeon).", "r²SCAN+rVV10 relaxation in VASP, 6 runs (96 to 100 atoms): 506 to 2,678 s each on 16 vCPUs (AMD EPYC).", "r²SCAN response to a field in VASP, 4 runs (96 to 100 atoms): 1,604 to 3,260 s each on 16 vCPUs (AMD EPYC, Intel Xeon).", "r²SCAN response to a field in VASP (again, by damped steps, as the Born charges had missed their sum rule), 2 runs (96 to 100 atoms): 3,127 to 8,946 s each on 16 vCPUs (AMD EPYC, Intel Xeon).", "r²SCAN+rVV10 force constants in VASP, 4 runs (96 to 100 atoms): 731 to 1,125 s each on 16 vCPUs (AMD EPYC, Intel Xeon).", "r²SCAN+rVV10 elastic constants in VASP, 5 runs (96 to 100 atoms): 639 to 2,250 s each on 16 vCPUs (AMD EPYC, Intel Xeon).", "HSE06 levels in VASP, 4 runs (96 to 100 atoms): 255 to 335 s each on 16 vCPUs (AMD EPYC, Intel Xeon).", "r²SCAN optical spectrum in VASP, 4 runs (96 to 100 atoms): 384 to 876 s each on 16 vCPUs (AMD EPYC, Intel Xeon).", "r²SCAN+rVV10 elastic constants in VASP, with no result: 1,208 s on 16 vCPUs (Intel Xeon)."]}